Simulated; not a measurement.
{"formula": "KHF2", "space_group": "I4/mcm", "property": "point defect", "of": {"defect": "interstitial K"}, "method": {"name": "HSE06 supercell at one k-point, with the atoms held where r²SCAN left them after a search in PBEsol, and corrected for its size", "program": "VASP 6.6.1, with our DFT code for the band gap and the permittivities, and pydefect 0.10.1 for the correction"}, "notes": ["Charges from +1 to −1 were calculated, in a supercell of 64 atoms whose images lie 10.4 Å apart. There, at one mean-value k-point, away from Γ, VASP relaxed seven defect structures with PBEsol, and then, with r²SCAN, the best at each charge that the defect held. A relaxation stops, often at its first step in the second functional, once it is predicted to gain under 4 meV more in the first or 8 meV in the second, and that gain is counted. One that runs out of steps may have up to 50 meV left. The size correction (after Kumagai and Oba) uses a static permittivity of 4.5 to 6.9 by axis.", "Only its likeliest places were calculated, so a lower one may have been missed. Only the nearest neighbours are listed, so longer bonds may be left out.", "The remaining notes are on the crystal's structure and ground state.", "The gap of a halide in r²SCAN is typically 25 to 35% too narrow, by our tests."], "caution": "Some of these results are doubtful; see the notes after them.", "values": {"host_band_gap_eV": 9.4, "stable_charges": [1, 0], "transition_levels": [{"charges": "+1/0", "above_valence_band_eV": null, "below_conduction_band_eV": null}]}, "structure": {"cell": {"a": 5.615, "c": 6.731}, "sites": [["K", "4a", 0, 0, 0.25], ["H", "4d", 0, 0.5, 0], ["F", "8h", 0.1434, 0.6434, 0]], "relaxed_in": "r²SCAN", "starting_structure": "a measured one from the Crystallography Open Database"}, "ground_state": {"method": "r²SCAN", "program": "our DFT code", "energy_above_hull_meV_per_atom": 0, "magnetic_order": "none"}, "notes_on_the_results": {"notes": ["VASP then ran HSE06 on two of the defect's structures and on the perfect cell, with the atoms held. Those are the states that were stable in r²SCAN or might become so, and the hybrid hasn't tested any other charge. The valence-band top is the perfect cell's highest level, moved by r²SCAN's step from its k-point to the true top, and the gap of 9.4 eV is HSE06's by our DFT code.", "A carrier is widely spread in the hybrid. In so small a cell its exchange with itself and the size correction then make its level too deep, so that isn't settled.", "As the Fermi level rises through the gap, the defect's charge goes from +1 to 0. (+1/0) isn't settled, and came out 9.38 eV above the valence-band top and 0.02 eV below the conduction-band bottom. No negative state was found to be stable in the gap.", "Counting from the valence-band top, the study from r²SCAN's energies, in the same gap, has (+1/0) shallow, about 0.22 eV from the conduction-band bottom by a hydrogen-like model.", "At a charge of +1, it has 3 H at 2.38 to 3.07 Å, 6 F at 2.51 to 2.70 Å and 2 K at 2.99 to 3.08 Å, and one F atom has moved 1.2 Å away from it. At a charge of 0, with one unpaired electron and 32% of the atoms' spin on three K, it has 2 H at 2.40 to 2.51 Å, 6 F at 2.54 to 2.71 Å and 2 K at 3.03 to 3.12 Å, and one F atom has moved 1.2 Å away from it.", "At a charge of 0 a carrier has a wide orbital, which in so small a cell gains up to 0.15 eV too much by exchange with itself, so it may be bound that much less.", "HSE06 often makes so wide a gap too narrow, by a few tenths of an eV or, in the widest, by over 2 eV, so levels may lie further from one edge or both than is given, and one just inside the true gap may be missed."], "on_the_method": {"known_error": "This sort of defect wasn't checked systematically, but donors' levels deeper than 0.1 eV were 0.3 eV from measured ones on average, and anion vacancies' 0.5 eV."}}, "run_times": {"this_property": ["Our DFT code, r²SCAN single point (8 atoms, 5×5×5 k-mesh): 5 s on 4 vCPUs (AMD EPYC).", "Our DFT code, HSE06 single point with band energies, 2 runs (8 atoms, 75 k-points): 11 s (bands at 1 k-point) and 13 s (bands at 2 k-points) on 16 vCPUs (AMD EPYC).", "Our DFT code, r²SCAN single point with band energies (8 atoms, 6×6×6 k-mesh, bands at 4 k-points): 6 s on 4 vCPUs (AMD EPYC).", "Our DFT code, r²SCAN DFPT Γ-point phonons, permittivity and Born charges with their ground state (8 atoms, 5×5×5 k-mesh, further k-points of its own for the field's response): 14 s on 16 vCPUs (AMD EPYC).", "pydefect, finite-size charge corrections, 8 runs: 2 s each on 4 vCPUs (AMD EPYC), summing to 16 s.", "Its runs, timed or not, include those on the perfect crystal, and the semilocal search for the defect's structures."]}}